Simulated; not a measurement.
{"formula": "ZrGeTe4", "space_group": "Cmc2_1", "property": "the gap and the moments in a hybrid functional", "method": {"name": "a hybrid functional, starting from the crystal as relaxed in r²SCAN+rVV10", "program": "dft", "settings": {"hybrid": "B3LYP"}, "run_in": "B3LYP", "as_run": ["The DFT code calculated the crystal as relaxed in r²SCAN+rVV10, with no atom moved, in B3LYP, which has 20% exact exchange at every range, with parameters fitted to molecules."], "in_general": "Bands and any moments are made self-consistent in the hybrid from the ground state's magnetic order, with atoms held and without spin–orbit coupling. The less a crystal screens, the more exact exchange it needs. In our tests against 125 nonmagnetic solids' measured gaps, HSE06 was mostly nearer where PBE0 gave under 5 eV, which averaged 0.5 too wide. PBE0 was nearer above. Beyond 6.5 eV both fell short. The DFT code gives the levels and the moments, and our own scripts find the band edges among them.", "caveats": ["Spin–orbit coupling, which is left out, may narrow this gap. In our tests on 257 tellurides, pooled over methods from PBE and r²SCAN to hybrids and G₀W₀, it took 0.2 eV off the gap in the median, and up to 0.6."]}, "notes": ["The DFT code calculated the crystal as relaxed in r²SCAN+rVV10, with no atom moved, in B3LYP, which has 20% exact exchange at every range, with parameters fitted to molecules."], "structure": {"cell": {"a": 4.007, "b": 16.194, "c": 11.078}, "sites": [["Zr", "4a", 0, 0.1529, 0], ["Ge", "4a", 0, 0.2716, 0.1911], ["Te", "4a", 0, 0.1208, 0.7264], ["Te", "4a", 0, 0.2217, 0.4233], ["Te", "4a", 0, 0.3994, 0.6859], ["Te", "4a", 0, 0.4815, 0.4698]], "relaxed_in": "r²SCAN+rVV10", "starting_structure": "a measured one from the Crystallography Open Database"}, "values": {"band_gap_by_B3LYP_in_eV": 1.21}, "notes_on_the_results": {"notes": ["Band gap (B3LYP): 1.21 eV, indirect, from the zone-boundary point k = (0, 1, 0) to the zone-boundary point k = (0, 0, 0.5). The least direct gap is 1.32 eV, at the zone-boundary point k = (0, 1, 0). Spin–orbit coupling, which is left out, may narrow this gap. In our tests on 257 tellurides, pooled over methods from PBE and r²SCAN to hybrids and G₀W₀, it took 0.2 eV off the gap in the median, and up to 0.6. r²SCAN+rVV10's own gap is 0.46 eV, and its least direct gap is 0.55 eV. Here k is in the reciprocal axes of the conventional cell."]}, "run_times": {"this_calculation": ["B3LYP single point (12 atoms, 81 k-points): 33 s on 32 vCPUs (AMD EPYC).", "B3LYP single point with band energies (12 atoms, 81 k-points, bands at 5 k-points): 56 s on 32 vCPUs (AMD EPYC).", "Together these used 47 vCPU-minutes."]}}